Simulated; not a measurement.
{"formula": "BaCuP2O7", "space_group": "P-1", "property": "core-level shift in X-ray photoemission", "of": {"line": "P 2p", "reference": "CoP, in space group 62"}, "method": {"name": "r²SCAN without spin–orbit coupling, with a core electron taken out of one atom in a supercell of 88 atoms, and the valence electrons relaxed (ΔSCF). Our own script subtracts the reference crystal's result", "program": "VASP 6.6.1, with our DFT code and pydefect 0.10.1 for a charged supercell's images", "known_error": "Our only tests on magnets were ten lines of Fe, Co, Ni, NiO, Co₃Sn₂S₂, CuBi₂O₄ and VN (to which r²SCAN gives moments), of which divalent Cu's lay 1.5 eV below the measured one, and the others from 0.7 below to 0.4 above, while in ionic oxides without moments most lines were about 1 eV too high."}, "notes": ["The spins were started in the crystal's antiferromagnetic order. The reference, CoP, is calculated with no moments allowed, so any shift includes what the moments themselves do.", "The hole leaves the supercell charged. The screening part includes a correction of +0.60 eV for its periodic images, with the electrons' permittivity of 2.9 to 3.6 that our DFT code gives in PBEsol+U.", "Where P is bonded to oxygen or fluorine, as here, its line is less sure than usual. In our tests on oxides, a second code's shifts differed from VASP's by 0.3 to 0.5 eV.", "Counted from the valence band's top, as the known error's measurements of such crystals are too, a shift tells as much of that top as of the atom's charge. Counted from the Fermi level, as most spectra are, the line would lie higher by up to that top's real distance from the conduction band. The top is r²SCAN's, whose error differs between kinds of state, so a small shift between two crystals with unlike tops may be the functional's.", "The sites of P are numbered as the structure lists them, and a value without a site is the mean over its atoms.", "A positive shift is a higher binding energy than the reference's. The initial-state part is from the level's depth in the ground state, and the screening part is positive where the hole is screened less well than in the reference. Satellites, vibrations and surfaces are left out.", "The level's depth is from the crystal's own cell, and the screening part from two runs of the supercell with the same settings, with the hole and without. There the hole's atom is a species of its own, and the others may have softer PAW files.", "The reference was calculated at its measured structure.", "The remaining notes are on the crystal's structure and ground state.", "r²SCAN can choose the wrong magnetic order, or give one to a crystal that really has none."], "caution": "The crystal's structure or ground state is in some doubt; see the notes after the results.", "values": {"binding_energy_from_the_valence_band_top_eV": 131.5, "binding_energy_shift_eV": 2.0, "initial_state_part_eV": -0.61, "screening_part_eV": 2.61, "binding_energy_from_the_valence_band_top_by_site_eV": {"P1": 131.42, "P2": 131.58}, "binding_energy_shift_by_site_eV": {"P1": 1.92, "P2": 2.08}, "initial_state_part_by_site_eV": {"P1": -0.69, "P2": -0.54}, "screening_part_by_site_eV": {"P1": 2.61, "P2": 2.62}, "counted_from": "the valence band's top", "reference_counted_from": "the Fermi level"}, "structure": {"cell": {"a": 5.225, "b": 7.424, "c": 7.598, "alpha": 103.07, "beta": 91.39, "gamma": 95.76}, "sites": [["Ba", "2i", 0.1943, 0.2764, 0.4267], ["Cu", "2i", 0.18, 0.1441, 0.9017], ["P", "2i", 0.2886, 0.6885, 0.902], ["P", "2i", 0.3108, 0.7662, 0.283], ["O", "2i", 0.0874, 0.888, 0.295], ["O", "2i", 0.0911, 0.8326, 0.9163], ["O", "2i", 0.2183, 0.5234, 0.75], ["O", "2i", 0.274, 0.6205, 0.0898], ["O", "2i", 0.2986, 0.6563, 0.4275], ["O", "2i", 0.4279, 0.1189, 0.711], ["O", "2i", 0.4365, 0.2191, 0.1012]], "relaxed_in": "r²SCAN", "starting_structure": "a measured one from the Crystallography Open Database"}, "ground_state": {"method": "r²SCAN", "program": "our DFT code", "energy_above_hull_meV_per_atom": 0, "magnetic_order": "antiferromagnetic"}, "notes_on_the_results": {"notes": ["The remaining notes are on the crystal's structure and ground state.", "Without a U, the gap in r²SCAN of a compound with moments on an open d shell can be several times too narrow."]}, "run_times": {"this_property": ["Our DFT code, PBEsol+U DFPT permittivity and Born charges with their ground state (44 atoms, 36 k-points, further k-points of its own for the field's response, spin-polarised): 2.9 min on 16 vCPUs (AMD EPYC).", "pydefect, image-charge correction: 1 s on 4 vCPUs (Intel Xeon).", "Its runs, timed or not, include those on its reference."]}}